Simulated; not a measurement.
{"formula": "Li2US3", "space_group": "C2/m", "property": "orbital make-up of the electronic states", "method": {"name": "r²SCAN, with Löwdin's projections of the states", "program": "our DFT code", "known_error": "In our tests on 61 crystals, our DFT code and VASP agreed within 0.05 eV on a centre and 1 point on a share nine times in ten, but another choice of orbitals often changes a share by 10 to 60% of itself, and typically moves a centre by 0.1 eV, or by 0.3 for an early metal's d and 0.7 for a metal's p."}, "notes": ["Our DFT code projects the states on free atoms' orbitals, made orthogonal by Löwdin's method, and our own script averages over energy, so counts and shares are approximate.", "A shell's centre is the mean energy of the middle 80% of its filled states, over all its element's atoms, and its marks are the means around their 10% and 90% points. Its count includes its share of the bonds, so a formally empty shell has one too.", "Energies are from the Fermi level, and states are counted down to −12 eV, or −17 for U 6d and S 3p. A shell may have gaps between its marks, so its centre is a mean and needn't be a level. Weight in a distant band can pull a mark far out, and the centre too.", "In reality the 5f states of U are much changed by spin–orbit coupling and by correlation, which are left out, so their figures are only a rough guide.", "Densities of states are of both spins, and are converged to about 5%, except beside narrow peaks and in dips. Those at the Fermi level are averaged over about 0.1 eV, so beside a steep edge they take in its tail.", "The rest of the states lies in shells that aren't named, such as most elements' outer s, or in no orbital, as between the atoms. Most metals' empty p shells aren't projected on, so their neighbours' counts and shares take in part of that weight.", "The d shell of U is wide enough to take in part of the neighbours' states, so its weight in the filled states and at the Fermi level can be too high.", "The remaining notes are on the crystal's structure and ground state.", "A partly filled 5f shell has several states in r²SCAN, and a calculation can end in one that is up to 0.1 eV per atom above the lowest, with another gap and another ranking of the magnetic orders.", "The ground state's moments on uranium are the spins alone, without the orbital moments that spin–orbit coupling brings. The real moments on uranium, and their order, may be quite different, or they may vanish.", "r²SCAN puts the filled 5f levels of uranium too high and the empty ones too low, which can close a gap, and then makes its magnetic order unreliable.", "r²SCAN can give a metal moments that are too large, or that the real one lacks, and can choose the wrong order."], "caution": "The crystal's structure or ground state is in some doubt; see the notes after the results.", "structure": {"cell": {"a": 6.751, "b": 11.688, "c": 6.524, "beta": 110.27}, "sites": [["Li", "2a", 0, 0, 0], ["Li", "2d", 0, 0.5, 0.5], ["Li", "4g", 0, 0.335, 0], ["U", "4h", 0, 0.1669, 0.5], ["S", "4i", 0.2405, 0, 0.7523], ["S", "8j", 0.2463, 0.1708, 0.2531]], "relaxed_in": "r²SCAN", "starting_structure": "a calculated one from the Materials Project"}, "values": {"filled_shells": {"U 6d": {"electrons_per_atom": 2.4, "centre_eV": null, "lower_mark_eV": null, "upper_mark_eV": -2.6}, "U 5f": {"electrons_per_atom": 2.9, "centre_eV": -1.23, "lower_mark_eV": -3.1, "upper_mark_eV": -0.3}, "S 3p": {"electrons_per_atom": 4.7, "centre_eV": -3.28, "lower_mark_eV": -4.6, "upper_mark_eV": -2.2}}, "states_at_the_fermi_level_per_eV_per_atom": 0.17, "mean_states_per_eV_per_atom_in_ranges_from_the_fermi_level": {"−1.5 to 0 eV": 0.22, "−0.3 to 0 eV": 0.19, "0 to 0.3 eV": 0.2, "0 to 1.5 eV": 0.77}, "shares_at_the_fermi_level_percent": {"U 5f": 81, "S 3p": 10, "U 6d": 7, "the rest": 3}, "states_at_the_fermi_level_per_eV_per_atom_of_its_element": {"U 6d": 0.065, "U 5f": 0.8, "S 3p": 0.033}}, "ground_state": {"method": "r²SCAN", "program": "our DFT code", "energy_above_hull_meV_per_atom": 0, "magnetic_order": "ferromagnetic", "kind_of_order_is_decided_in_this_method": false}, "notes_on_the_results": {"notes": ["Part of U 6d lies far down, among the s bands, which pull its lower mark down to −13.1 eV, and can pull its centre too, which comes out at −5.33 eV, so neither is given as a value.", "Within 1.5 eV of the Fermi level the density of states, per eV and atom and averaged over about 0.1 eV, is highest (2.71) at +1.45 eV. Unaveraged, it is under 0.002, as in a gap or a very light band, from about −1.92 to −0.92 eV.", "The remaining notes are on the crystal's structure and ground state.", "The magnetic order is undecided, since the lowest states are too close to rank with confidence.", "The ground state's bands, in r²SCAN, touch or overlap only slightly, and that functional can close a real gap."]}, "run_times": {"this_property": ["Our DFT code, r²SCAN single point with density of states (12 atoms, 294 k-points, 1,584-point k-mesh for the density of states, spin-polarised): 93 s on 16 vCPUs (AMD EPYC)."]}}